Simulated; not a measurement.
{"formula": "In2Se3", "space_group": "Imm2", "property": "Seebeck coefficient against doping and temperature", "of": {"carriers": "holes"}, "method": {"name": "Boltzmann equation at a constant relaxation time, on r²SCAN's bands with spin–orbit coupling and without rVV10", "program": "The DFT code and BoltzTraP2 26.3.1", "known_error": "In our tests on 18 doped crystals with gaps under 1 eV in r²SCAN, it missed 76 measured coefficients by 24 μV/K in the median, and nine in ten by under 100."}, "notes": ["BoltzTraP2 interpolated the bands from 250 k-points that symmetry leaves distinct, and misses further points near the edges by about 1 meV.", "Each mass is that of one parabolic band with as many holes and the same conductivity or Seebeck coefficient. Those are of the holes alone, and count the undoped crystal's own among them.", "While one sign of carrier conducts, the coefficient depends on how the relaxation time changes with energy, and not on its length. The second set of values has scattering in proportion to the density of states, which in doped crystals missed measurements by more, nearly always falling short, and sometimes had the wrong sign.", "The highest power factor is sought among the dopings of 10¹⁷ to 10²¹ per cm³ that give the coefficient the carriers' own sign, and leave the Fermi level within 0.5 eV of the gap.", "Doping only moves the Fermi level in the static crystal's bands, which is crude at 10²¹ per cm³. Phonon drag and polarons are left out, and whether the crystal can be so doped or so heated isn't calculated."], "caution": "Some of these results are doubtful; see the notes after them.", "values": {"net_doping_per_cm3": [1e+18, 1e+19, 1e+20, 1e+21], "seebeck_coefficient_microvolt_per_K": {"300 K": [576, 378, 186, 36], "600 K": [629, 446, 249, 72], "900 K": [-25, 455, 286, 101]}, "seebeck_coefficient_with_scattering_by_density_of_states_microvolt_per_K": {"300 K": [531, 336, 156, 13], "600 K": [202, 407, 218, 39], "900 K": [-402, -61, 244, 67]}, "seebeck_coefficient_by_axis_microvolt_per_K": {"a": {"300 K": [577, 379, 187, 37], "600 K": [639, 448, 251, 75], "900 K": [200, 473, 290, 105]}, "b": {"300 K": [544, 346, 159, 25], "600 K": [450, 419, 226, 55], "900 K": [-437, 150, 265, 94]}, "c": {"300 K": [573, 376, 183, 29], "600 K": [608, 439, 241, 53], "900 K": [-217, 409, 272, 76]}}, "conductivity_over_relaxation_time_1e18_per_ohm_m_s": {"300 K": [0.031, 0.31, 3.1, 25], "600 K": [0.03, 0.29, 2.9, 23], "900 K": [0.087, 0.27, 2.6, 21]}, "conductivity_over_relaxation_time_by_axis_1e18_per_ohm_m_s": {"a": {"300 K": [0.076, 0.76, 7.7, 63], "600 K": [0.073, 0.72, 7.1, 59], "900 K": [0.15, 0.66, 6.4, 54]}, "b": {"300 K": [0.0026, 0.026, 0.23, 1.3], "600 K": [0.0022, 0.02, 0.18, 1.2], "900 K": [0.048, 0.022, 0.15, 1.1]}, "c": {"300 K": [0.016, 0.16, 1.6, 12], "600 K": [0.014, 0.14, 1.4, 10], "900 K": [0.068, 0.13, 1.2, 8.6]}}, "undoped_seebeck_coefficient_microvolt_per_K": {"600 K": -384, "900 K": -261}, "undoped_seebeck_coefficient_with_scattering_by_density_of_states_microvolt_per_K": {"600 K": -544, "900 K": -358}, "undoped_seebeck_coefficient_by_axis_microvolt_per_K": {"a": {"600 K": -191, "900 K": -114}, "b": {"600 K": -590, "900 K": -415}, "c": {"600 K": -492, "900 K": -346}}, "undoped_conductivity_over_relaxation_time_1e18_per_ohm_m_s": {"600 K": 0.0081, "900 K": 0.12}, "undoped_conductivity_over_relaxation_time_by_axis_1e18_per_ohm_m_s": {"a": {"600 K": 0.011, "900 K": 0.16}, "b": {"600 K": 0.0062, "900 K": 0.092}, "c": {"600 K": 0.0074, "900 K": 0.11}}, "undoped_carriers_of_each_sign_per_cm3": {"600 K": 4e+16, "900 K": 6.7e+17}, "fermi_level_below_the_valence_band_top_eV": {"300 K": [-0.11, -0.05, 0.03, 0.2], "600 K": [-0.27, -0.15, -0.02, 0.19], "900 K": [-0.43, -0.27, -0.08, 0.17]}, "conductivity_mass_in_electron_masses": {"300 K": [0.9, 0.9, 0.89, 1.1], "600 K": [0.96, 0.96, 0.97, 1.2], "900 K": [1.1, 1.1, 1.1, 1.3]}, "seebeck_mass_in_electron_masses": {"300 K": [1.9, 1.9, 1.8, 1.2], "600 K": [1.6, 1.6, 1.6, 1.2], "900 K": [1.4, 1.4, 1.4, 1.2]}, "highest_power_factor_over_relaxation_time_1e10_W_per_m_K2_s": {"300 K": 11, "600 K": 21, "900 K": 28}, "doping_at_that_power_factor_per_cm3": {"300 K": 1e+20, "600 K": 3e+20, "900 K": 4e+20}, "seebeck_coefficient_at_that_power_factor_microvolt_per_K": {"300 K": 158, "600 K": 172, "900 K": 177}, "gap_of_these_bands_eV": 0.67}, "structure": {"cell": {"a": 4.084, "b": 12.31, "c": 5.777}, "sites": [["In", "4d", 0, 0.1584, 0], ["Se", "2a", 0, 0, 0.2767], ["Se", "4d", 0, 0.3473, 0.2102]], "relaxed_in": "r²SCAN+rVV10", "starting_structure": "a guess, made by putting other elements into another crystal's structure, and relaxing or resizing it with learned potentials"}, "ground_state": {"method": "r²SCAN+rVV10", "program": "dft", "energy_above_hull_meV_per_atom": 14, "magnetic_order": "none"}, "notes_on_the_results": {"notes": ["The undoped crystal's own electrons and holes change the coefficient by 10 μV/K or more up to 10¹⁸ per cm³ at 600 K and up to 10¹⁹ at 900 K, and the second set's often at heavier doping and lower temperature too. Those values, of which some even have their sign reversed, hang on the gap, and on giving electrons and holes the same relaxation time. r²SCAN usually makes a gap too narrow. HSE06 gives these bands a gap of 1.14 eV.", "The bands have a gap of 0.67 eV, against a gap of 0.67 eV without spin–orbit coupling.", "Within 0.3 eV of their top, the valence bands have maxima at the zone-boundary point k = (0, 1, 0) (one valley). Here k is in the reciprocal axes of the conventional cell. Valleys with a barrier of under 15 meV between them count as one.", "The undoped values hang on the gap, and the coefficient above all on the assumption that electrons and holes have the same relaxation time. At 600 K they hold only for a perfect crystal, since a real one's defects can outnumber so few carriers. At 300 K the gap is too wide for the sums to give them.", "The values without an axis are for grains of all orientations side by side. It can conduct under 5% as well along b as it does at best, so the coefficient there is of little use, and a few carriers of the other sign can set it.", "The remaining notes are on the crystal's structure and ground state.", "The crystal lies 14 meV per atom above another structure of this formula, one built by analogy with a form of In₂S₃, in space group I4_1/amd.", "Another structure of this formula, a measured one (COD 2106380) in space group P6_1, lies 10 meV per atom below the crystal.", "At its size, the gap in r²SCAN+rVV10 is typically 20 to 40% too narrow, by our tests, and can be under half the real one."]}, "run_times": {"this_property": ["r²SCAN single point, 2 runs (5 atoms): 4 s (64 k-points) and 12 s (243 k-points) on 4 vCPUs.", "r²SCAN single point with band energies, 2 runs (5 atoms, 144 k-points): 8 s (bands at 8 k-points) and 21 s (bands at 163 k-points) on 4 vCPUs.", "r²SCAN+SOC single point with band energies, 3 runs (5 atoms, 135 k-points): from 12 s (bands at 50 k-points) to 16 s (bands at 109 k-points) on 16 vCPUs (AMD EPYC), summing to 43 s.", "r²SCAN+SOC single point with band energies (5 atoms, 135 k-points, bands at 21 k-points): 28 s on 4 vCPUs (AMD EPYC).", "BoltzTraP2, band interpolation and Boltzmann transport (5 atoms, 8 bands, 250 irreducible k-points): 12 s on 4 vCPUs (Intel Xeon).", "BoltzTraP2, band interpolation and search for valleys (5 atoms, 8 bands, 250 irreducible k-points): 8 s on 4 vCPUs (Intel Xeon).", "Together these used 18 vCPU-minutes."]}}